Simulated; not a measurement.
{"formula": "ZnInVCl6", "space_group": "C2", "property": "band gap", "method": {"name": "HSE06, without phonons or spin–orbit coupling", "program": "dft", "known_error": "In our tests on 44 magnetic insulators of 3d metals, HSE06 missed the measured gap, mostly an edge of absorption, by 0.7 eV on average, and was usually too wide."}, "notes": ["The least direct gap is taken within one spin.", "HSE06 can hold up moments and open a false gap in a compound that is really a metal, as many with one d electron or a mixed valence are.", "HSE06 with spin–orbit coupling isn't set up here for magnets.", "Spin–orbit coupling, which is left out, may change this gap.", "Coordinates of k are in the reciprocal axes of the conventional cell.", "The remaining notes are on the crystal's structure and ground state.", "r²SCAN+U+rVV10 can choose the wrong magnetic order, or give one to a crystal that really has none.", "With a U, an order of the d orbitals can distort a crystal far more than it really does."], "caution": "The crystal's structure or ground state is in some doubt; see the notes after the results.", "structure": {"cell": {"a": 6.328, "b": 10.845, "c": 6.776, "beta": 91.16}, "sites": [["Zn", "2a", 0, 0, 0], ["In", "2b", 0, 0.67, 0.5], ["V", "2a", 0, 0.3374, 0], ["Cl", "4c", 0.1238, 0.1712, 0.2066], ["Cl", "4c", 0.1829, 0.4791, 0.2065], ["Cl", "4c", 0.1914, 0.8514, 0.2028]], "relaxed_in": "r²SCAN+U+rVV10 (U = 1 eV on V)", "starting_structure": "a calculated one from the Alexandria database"}, "values": {"band_gap_eV": 1.57, "gap_type": "indirect", "valence_top_at": "zone-boundary point k = (0, 0, 0.5)", "conduction_bottom_at": "zone-boundary point k = (0, 1, 0.5)", "least_direct_gap_eV": 1.73, "least_direct_gap_at": "zone-boundary point k = (0, 0, 0.5)", "band_gap_with_spin_orbit_eV": null, "sizes_of_the_largest_moments_within_atomic_spheres_μB": {"V": 1.75}}, "ground_state": {"method": "r²SCAN+U+rVV10", "program": "dft", "energy_above_hull_meV_per_atom": 106, "band_gap_eV": 0.64, "magnetic_order": "ferromagnetic", "kind_of_order_is_decided_in_this_method": false}, "notes_on_the_results": {"notes": ["Both edges belong to the majority spin.", "The remaining notes are on the crystal's structure and ground state.", "The crystal's relaxation began in space group P312 with 9 atoms in the primitive cell, and didn't keep that symmetry.", "The magnetic order is undecided, since the lowest states are too close to rank with confidence.", "The gap depends on the order: in r²SCAN+U+rVV10 and on the same k-points, another state, with opposed spins and no net moment, has a gap that is 0.10 eV wider."]}, "run_times": {"this_property": ["HSE06 single point with band energies (9 atoms, 32 k-points, bands at 3 k-points, spin-polarised): 49 s on 16 vCPUs (Intel Xeon)."]}}